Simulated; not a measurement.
{"formula": "PdGeO4", "space_group": "C2/m", "property": "Seebeck coefficient against doping and temperature", "of": {"carriers": "electrons"}, "method": {"name": "Boltzmann equation at a constant relaxation time, on r²SCAN's bands with spin–orbit coupling and without rVV10", "program": "The DFT code and BoltzTraP2 26.3.1", "known_error": "In our only tests with gaps over 1 eV in r²SCAN, on three oxides and TiCoSb, whose gaps reach 2.2 eV, it fell short of all 14 measured coefficients, typically by a third."}, "notes": ["BoltzTraP2 interpolated the bands from 610 k-points that symmetry leaves distinct, and misses further points near the edges by about 1 meV.", "Each mass is that of one parabolic band with as many electrons and the same conductivity or Seebeck coefficient.", "While one sign of carrier conducts, the coefficient depends on how the relaxation time changes with energy, and not on its length. The second set of values has scattering in proportion to the density of states, which in doped crystals missed measurements by more, nearly always falling short, and sometimes had the wrong sign.", "Doping only moves the Fermi level in the static crystal's bands, which is crude at 10²¹ per cm³. Phonon drag and polarons are left out, and whether the crystal can be so doped or so heated isn't calculated.", "The remaining notes are on the crystal's structure and ground state.", "In our tests on compounds of Rh, Ir, Pd, Pt or Au with oxygen or a halogen, the gap in r²SCAN+rVV10 was typically 30 to 50% narrower than HSE06's, which may itself be too wide."], "caution": "Some of these results are doubtful; see the notes after them.", "values": {"net_doping_per_cm3": [1e+18, 1e+19, 1e+20, 1e+21], "seebeck_coefficient_microvolt_per_K": {"300 K": [-618, -420, -224, -74], "600 K": [-714, -516, -320, -156], "900 K": [-783, -585, -388, -206]}, "seebeck_coefficient_with_scattering_by_density_of_states_microvolt_per_K": {"300 K": [-587, -390, -199, -17], "600 K": [-655, -456, -259, -68], "900 K": [-703, -505, -307, -117]}, "seebeck_coefficient_by_axis_microvolt_per_K": {"best conducting": {"300 K": [-618, -420, -224, -71], "600 K": [-710, -512, -317, -150], "900 K": [-776, -578, -382, -199]}, "second": {"300 K": [-617, -419, -224, -81], "600 K": [-722, -524, -329, -169], "900 K": [-797, -599, -402, -222]}, "third": {"300 K": [-614, -416, -221, -113], "600 K": [-732, -534, -340, -175], "900 K": [-794, -596, -400, -212]}}, "conductivity_over_relaxation_time_1e18_per_ohm_m_s": {"300 K": [0.026, 0.26, 2.6, 23], "600 K": [0.024, 0.24, 2.3, 21], "900 K": [0.02, 0.2, 2.0, 18]}, "conductivity_over_relaxation_time_by_axis_1e18_per_ohm_m_s": {"best conducting": {"300 K": [0.057, 0.57, 5.6, 50], "600 K": [0.05, 0.5, 5.0, 44], "900 K": [0.041, 0.41, 4.1, 37]}, "second": {"300 K": [0.022, 0.22, 2.2, 19], "600 K": [0.02, 0.2, 2.0, 19], "900 K": [0.018, 0.18, 1.8, 17]}, "third": {"300 K": [0.00061, 0.0061, 0.059, 0.57], "600 K": [0.00058, 0.0058, 0.058, 0.58], "900 K": [0.00053, 0.0053, 0.053, 0.51]}}, "undoped_seebeck_coefficient_microvolt_per_K": {"900 K": -461}, "undoped_seebeck_coefficient_with_scattering_by_density_of_states_microvolt_per_K": {"900 K": -732}, "undoped_seebeck_coefficient_by_axis_microvolt_per_K": {"best conducting": {"900 K": -510}, "second": {"900 K": -730}, "third": {"900 K": 1012}}, "undoped_conductivity_over_relaxation_time_1e18_per_ohm_m_s": {"900 K": 0.0002}, "undoped_conductivity_over_relaxation_time_by_axis_1e18_per_ohm_m_s": {"best conducting": {"900 K": 0.0004}, "second": {"900 K": 0.00015}, "third": {"900 K": 4.1e-05}}, "undoped_carriers_of_each_sign_per_cm3": {"900 K": 6900000000000000.0}, "fermi_level_above_the_conduction_band_bottom_eV": {"300 K": [-0.12, -0.07, 0.0, 0.13], "600 K": [-0.3, -0.18, -0.06, 0.1], "900 K": [-0.51, -0.34, -0.15, 0.05]}, "conductivity_mass_in_electron_masses": {"300 K": [1.1, 1.1, 1.1, 1.2], "600 K": [1.2, 1.2, 1.2, 1.3], "900 K": [1.4, 1.4, 1.4, 1.5]}, "seebeck_mass_in_electron_masses": {"300 K": [2.6, 2.6, 2.5, 2.6], "600 K": [2.8, 2.8, 2.8, 3.2], "900 K": [3.1, 3.1, 3.2, 3.4]}, "highest_power_factor_over_relaxation_time_1e10_W_per_m_K2_s": {"300 K": 15, "600 K": 51, "900 K": 77}, "doping_at_that_power_factor_per_cm3": {"300 K": 2e+20, "600 K": 1e+21, "900 K": 1e+21}, "seebeck_coefficient_at_that_power_factor_microvolt_per_K": {"300 K": -162, "600 K": -156, "900 K": -206}, "gap_of_these_bands_eV": 1.85}, "structure": {"cell": {"a": 8.943, "b": 2.937, "c": 5.132, "beta": 101}, "sites": [["Pd", "2a", 0, 0, 0], ["Ge", "2d", 0, 0.5, 0.5], ["O", "4i", 0.1097, 0, 0.3792], ["O", "4i", 0.3891, 0, 0.1441]], "relaxed_in": "r²SCAN+rVV10", "starting_structure": "a calculated one from the Alexandria database"}, "ground_state": {"method": "r²SCAN+rVV10", "program": "dft", "energy_above_hull_meV_per_atom": 95, "magnetic_order": "none"}, "notes_on_the_results": {"notes": ["The bands have a gap of 1.85 eV, against a gap of 1.84 eV without spin–orbit coupling.", "Within 0.3 eV of their bottom, the conduction bands have minima at the zone-boundary point k = (0, 0, 0.5) (one valley) and at a point near k = (0.26, 0.26, −0.25) (4 valleys, 0.17 eV higher). Here k is in the reciprocal axes of the conventional cell. Valleys with a barrier of under 15 meV between them count as one.", "The undoped values hang on the gap, and the coefficient above all on the assumption that electrons and holes have the same relaxation time. At 900 K they hold only for a perfect crystal, since a real one's defects can outnumber so few carriers. At 900 K the coefficient can be tens of μV/K off, since the sums count no state over 18 kT from the Fermi level. At 300 and 600 K the gap is too wide for the sums to give them.", "The values without an axis are for grains of all orientations side by side. In so low a symmetry the axes are the conductivity's principal ones, which are found anew at each doping and temperature. It can conduct under 5% as well along the third as it does at best, so the coefficient there is of little use.", "The highest power factor is sought among the dopings of 10¹⁷ to 10²¹ per cm³ that give the coefficient the carriers' own sign, and leave the Fermi level within 0.5 eV of the gap. At 600 and 900 K it is still rising at one of those limits."]}, "run_times": {"this_property": ["r²SCAN single point, 2 runs (6 atoms): 5 s (128 k-points) and 9 s (648 k-points) on 4 vCPUs (AMD EPYC).", "r²SCAN single point with band energies, 3 runs (6 atoms, 128 k-points): from 6 s (bands at 45 k-points) to 8 s (bands at 235 k-points) on 4 vCPUs (AMD EPYC), summing to 20 s.", "r²SCAN+SOC single point with band energies, 3 runs (6 atoms, 128 k-points): from 10 s (bands at 181 k-points) to 17 s (bands at 303 k-points) on 16 vCPUs (Intel Xeon), summing to 38 s.", "BoltzTraP2, band interpolation and Boltzmann transport (6 atoms, 6 bands, 610 irreducible k-points): 12 s on 4 vCPUs (AMD EPYC).", "BoltzTraP2, band interpolation and search for valleys (6 atoms, 6 bands, 610 irreducible k-points): 8 s on 4 vCPUs (AMD EPYC).", "Together these used 14 vCPU-minutes."]}}